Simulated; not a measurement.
{"formula": "Pt8In2P", "space_group": "P4/mmm", "property": "orbital make-up of the electronic states", "method": {"name": "r²SCAN, with Löwdin's projections of the states", "program": "our DFT code", "known_error": "In our tests on 61 crystals, our DFT code and VASP agreed within 0.05 eV on a centre and 1 point on a share nine times in ten, but another choice of orbitals often changes a share by 10 to 60% of itself, and typically moves a centre by 0.1 eV, or by 0.3 for an early metal's d and 0.7 for a metal's p."}, "notes": ["Our DFT code projects the states on free atoms' orbitals, made orthogonal by Löwdin's method, and our own script averages over energy, so counts and shares are approximate.", "A shell's centre is the mean energy of the middle 80% of its filled states, over all its element's atoms, and its marks are the means around their 10% and 90% points. Its count includes its share of the bonds, so a formally empty shell has one too.", "Energies are from the Fermi level, and states are counted down to −12 eV, or −17 for In 5s, In 5p and P 3p. A shell may have gaps between its marks, so its centre is a mean and needn't be a level. Weight in a distant band can pull a mark far out, and the centre too.", "Densities of states are of both spins, and are converged to about 5%, except beside narrow peaks and in dips. Those at the Fermi level are averaged over about 0.1 eV, so beside a steep edge they take in its tail.", "The rest of the states lies in shells that aren't named, such as most elements' outer s, or in no orbital, as between the atoms. Most metals' empty p shells aren't projected on, so their neighbours' counts and shares take in part of that weight.", "These states are calculated without spin–orbit coupling, which would split In 5p and Pt 5d."], "structure": {"cell": {"a": 3.97, "c": 11.106}, "sites": [["Pt", "2e", 0, 0.5, 0.5], ["Pt", "2g", 0, 0, 0.3169], ["Pt", "4i", 0, 0.5, 0.1281], ["In", "2h", 0.5, 0.5, 0.316], ["P", "1a", 0, 0, 0]], "relaxed_in": "r²SCAN", "starting_structure": "a calculated one, made by putting other elements into a structure from the Materials Project or the Crystallography Open Database and relaxing it with the learned potential PET-OMat"}, "values": {"filled_shells": {"Pt 5d": {"electrons_per_atom": 9.0, "centre_eV": -3.27, "lower_mark_eV": -5.8, "upper_mark_eV": -1.1}, "In 5s": {"electrons_per_atom": 1.1, "centre_eV": -6.6, "lower_mark_eV": -9.1, "upper_mark_eV": -0.8}, "In 5p": {"electrons_per_atom": 2.1, "centre_eV": -4.68, "lower_mark_eV": -7.7, "upper_mark_eV": -1.6}, "P 3p": {"electrons_per_atom": 3.5, "centre_eV": -6.18, "lower_mark_eV": -8.2, "upper_mark_eV": -1.5}}, "states_at_the_fermi_level_per_eV_per_atom": 0.45, "mean_states_per_eV_per_atom_in_ranges_from_the_fermi_level": {"−1.5 to 0 eV": 0.83, "−0.3 to 0 eV": 0.7, "0 to 0.3 eV": 0.24, "0 to 1.5 eV": 0.28}, "shares_at_the_fermi_level_percent": {"Pt 5d": 84, "In 5s": 4, "In 5p": 3, "P 3p": 3, "the rest": 6}, "states_at_the_fermi_level_per_eV_per_atom_of_its_element": {"Pt 5d": 0.52, "In 5s": 0.1, "In 5p": 0.069, "P 3p": 0.13}}, "ground_state": {"method": "r²SCAN", "program": "our DFT code", "energy_above_hull_meV_per_atom": 0, "magnetic_order": "none"}, "notes_on_the_results": {"notes": ["Within 1.5 eV of the Fermi level the density of states, per eV and atom and averaged over about 0.1 eV, is highest (1.62) at the lower end of that range. Within 1.5 eV of the Fermi level it is lowest (0.12) at +0.45 eV."]}, "run_times": {"this_property": ["Our DFT code, r²SCAN single point with density of states (11 atoms, 324 k-points, 1,734-point k-mesh for the density of states): 16 s on 16 vCPUs (AMD EPYC)."]}}